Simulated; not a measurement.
{"formula": "In3AlAs4", "space_group": "P-43m", "property": "a dopant's or impurity's charge states, levels and formation energy", "of": {"defect": "interstitial Au"}, "series": ["Guests between the atoms in In3AlAs4 (P-43m)", "Au between the atoms in different crystals"], "results": {"r²SCAN+rVV10": {"method": {"name": "r²SCAN+rVV10 supercell at one k-point, searched from several starting structures in PBEsol, corrected for its size, and set against HSE06's band edges, with the energies of the states that are stable or nearly so from a larger supercell of 96 atoms at four k-points", "program": "VASP 6.6.1 for the supercells and the alignment of the band edges, and our DFT code for the host's permittivities, gap in HSE06 and competing phases, with our own scripts for the search, the relaxations and the size correction", "known_error": "As it's run here, against 10 measured levels of interstitials (all in Si or Ge), this method was 0.08 eV off on average, or 7% of the gap (18% at worst), where guessing mid-gap is 27% off. Any that it didn't find in the gap (2) count as at its edge. That passed our mark. As it's run here, against 33 measured levels of 4d and 5d metals on a site (21 in Si or Ge), this method was 0.18 eV off on average, or 14% of the gap (35% at worst), and mostly too high, where guessing mid-gap is 26% off. Any that it didn't find in the gap (5) count as at its edge. That passed our mark. The tests of the method as it's run here weren't blind: the calculation, and our rules for which values count, were refined after results on those cases had been seen, though nothing was fitted to them. Formation energies were checked only for 8 interstitial 3d metals in Si, and were 0.43 eV (16%) from measured ones on average, and mostly too low.", "formation_energies": "They are VASP's, all lowered by 0.01 eV, which is our DFT code's difference from it on single points at a charge of +1, each with its own elements. That is because VASP's PAW files here are lighter."}, "values": {"host_band_gap_in_HSE06_eV": 1.04, "stable_charges": [1, 0], "transition_levels": [{"charges": "+1/0", "rests_on": "a hydrogen-like model with r²SCAN's band mass", "above_valence_band_eV": 1.03, "below_conduction_band_eV": 0.0, "kind": "shallow donor"}], "formation_energy_with_fermi_level_at_valence_band_top_eV": {"+1": 1.01, "0": 2.04, "-1": 3.49}, "formation_energy_with_fermi_level_in_mid_gap_eV": 1.53, "growth_for_these_energies": {"favours_the_defect": "most", "chemical_potentials_from_elements_at_0_K_eV": {"Au": 0.0}, "in_equilibrium_with": ["elemental Au"]}}, "bader_charges": {"method": "Bader's partition of r²SCAN+rVV10's density in our DFT code, on VASP's structures and spins, in units of e. They are usually much smaller than formal charges.", "by_the_cell's_charge": {"+1": {"guest": -0.48, "nearest_neighbours": [{"element": "In", "count": 2, "mean_charge": 0.86, "in_the_perfect_crystal": 0.84}, {"element": "Al", "count": 1, "mean_charge": 2.09, "in_the_perfect_crystal": 2.08}, {"element": "As", "count": 3, "mean_charge": -0.97, "in_the_perfect_crystal": -1.15}]}}}, "second_code": {"method": "Our DFT code repeated the stable states in r²SCAN+rVV10 as single points on VASP's structures and spins, with its own PAW files and its own energies of the elements. It then searched each for a lower electronic state, with the spin free and the atoms held. The structures, the band edges, any change in a larger supercell and any hydrogen-like estimate are taken from the first calculation, so those aren't checked.", "formation_energy_from_the_elements_in_mid_gap": {"VASP_eV": 1.54, "dft_eV": 1.53, "difference_as_percent": -0.3}, "search_by_charge": {"+1": "It found no state more than 0.05 eV lower."}}}, "HSE06": {"method": {"name": "HSE06 supercell at one k-point, with the atoms relaxed from where r²SCAN+rVV10 left them after a search in PBEsol, and corrected for its size, with r²SCAN+rVV10's changes of energy in a larger supercell of 96 atoms at four k-points", "program": "Our DFT code, after the semilocal runs in VASP 6.6.1, with our own scripts for the search, the relaxations and the size correction", "known_error": "As it's run here, against 9 measured levels of interstitials (all in Si or Ge), this method was 0.13 eV off on average, or 12% of the gap (28% at worst), where guessing mid-gap is 26% off. Any that it didn't find in the gap (2) count as at its edge. That missed our pass mark, since it lacked over a fifth of the levels. It gave no value for 1 more. As it's run here, against 33 measured levels of 4d and 5d metals on a site (21 in Si or Ge), this method was 0.12 eV off on average, or 10% of the gap (32% at worst), and mostly too high, where guessing mid-gap is 26% off. Any that it didn't find in the gap (6) count as at its edge. That passed our mark. The tests of the method as it's run here weren't blind: the calculation, and our rules for which values count, were refined after results on those cases had been seen, though nothing was fitted to them."}, "values": {"host_band_gap_eV": 1.04, "stable_charges": [1, 0], "transition_levels": [{"charges": "+1/0", "rests_on": "a hydrogen-like model with r²SCAN's band mass", "above_valence_band_eV": 1.04, "below_conduction_band_eV": 0.0, "kind": "shallow donor"}]}}, "DD-RSH-CAM": {"method": {"name": "DD-RSH-CAM supercell at one k-point, with the atoms relaxed from where r²SCAN+rVV10 left them after a search in PBEsol, and corrected for its size, with r²SCAN+rVV10's changes of energy in a larger supercell of 96 atoms at four k-points", "program": "Our DFT code, after the semilocal runs in VASP 6.6.1, with our own scripts for the search, the relaxations and the size correction", "known_error": "As it's run here, against 9 measured levels of interstitials (all in Si or Ge), this method was 0.23 eV off on average, or 20% of the gap (54% at worst), and mostly too high, where guessing mid-gap is 26% off. Any that it didn't find in the gap (2) count as at its edge. That missed our pass mark, since it lacked over a fifth of the levels. It gave no value for 1 more. As it's run here, against 31 measured levels of 4d and 5d metals on a site (21 in Si or Ge), this method was 0.17 eV off on average, or 13% of the gap (32% at worst), and mostly too high, where guessing mid-gap is 25% off. Any that it didn't find in the gap (6) count as at its edge. That passed our mark. It gave no value for 2 more. The tests of the method as it's run here weren't blind: the calculation, and our rules for which values count, were refined after results on those cases had been seen, though nothing was fitted to them."}, "values": {"host_band_gap_eV": 1.15, "stable_charges": [1, 0], "transition_levels": [{"charges": "+1/0", "rests_on": "a hydrogen-like model with r²SCAN's band mass", "above_valence_band_eV": 1.15, "below_conduction_band_eV": 0.0, "kind": "shallow donor"}]}}}, "formation_energy_from_the_elements_in_mid_gap": {"about": "The guest comes from its element at 0 K, and any atom that it replaces returns to its own, so no compound limits their chemical potentials. The Fermi level is in the middle of HSE06's gap, and each method has its own lowest charge there. The elements have r²SCAN's structures and magnetic orders in each method, but for weak moments and moves worth under 0.05 eV, and any change that r²SCAN found in a larger supercell is added in each. Unless it's noted otherwise, the r²SCAN and rev-vdW-DF2 values are VASP's, shifted by our DFT code's difference from it on single points in r²SCAN. The HSE06 value comes from the same code and supercells as its levels, with no dispersion forces. The rev-vdW-DF2 value comes from single points in VASP on r²SCAN's structures and spins, at each charge within 0.5 eV of the lowest in r²SCAN. HSE06's and rev-vdW-DF2's formation energies haven't been checked against measurements.", "r²SCAN+rVV10": {"program": "VASP, shifted towards our DFT code", "charge": 1, "energy_eV": 1.53}, "HSE06": {"program": "our DFT code", "charge": 1, "energy_eV": 1.49, "by_charge_with_fermi_level_at_valence_band_top_eV": {"+1": 0.97}}, "rev-vdW-DF2": {"program": "VASP, shifted towards our DFT code", "charge": 1, "energy_eV": 1.54}, "agreement": {"on_the_sign": "they agree", "spread_eV": 0.05, "spread_as_percent_of_the_mean_size": 3}}, "explaining_quantities": {"about": "These are for the first supercell, and the charges that came out stable, except those whose energy is only an estimate. Each functional relaxes from the last one's structure, and stops once it's predicted to gain under 8 meV more (16 in r²SCAN, after its first step), so distances may be a few hundredths of an Å off its own minimum, or still the last one's. One k-point can split bonds that should be equal, by as much as 6% for a soft centre in a narrow gap, and so a splitting of that size doesn't show a real distortion. A guest's move off its site may be false too. Orbitals are Kohn–Sham ones at the supercell's one k-point, which misses the band edges, and count from that functional's own valence-band top with no correction for the cell's charge, so they aren't transition levels. The nearest atoms needn't all be bonded.", "host_band_edges_on_r²SCAN+rVV10's_structure_with_the_mean_potentials_aligned": {"r²SCAN+rVV10": {"valence_band_top_eV": 0.0, "conduction_band_bottom_eV": 0.74}, "HSE06": {"valence_band_top_eV": -0.17, "conduction_band_bottom_eV": 0.87}}, "host_static_permittivity_in_r²SCAN_principal_values": [13.6, 13.6, 13.6], "r²SCAN+rVV10": {"moments_and_shares": "within VASP's atomic spheres", "by_charge": {"+1": {"no_atom_moved_in_this_functional": true, "nearest_atoms_Å": {"As": [2.57, 2.57, 2.58], "Al": [2.64], "In": [2.71, 2.72]}, "largest_move_of_a_host_atom_Å": 0.21, "the_cell's_moment_μB": 0, "highest_filled_orbital": {"eV": -0.39, "percent_on_the_guest": 12}, "lowest_empty_orbital": {"eV": 1.68, "percent_on_the_guest": 18}}}}, "HSE06": {"moments_and_shares": "Hirshfeld's and Voronoi's, in our DFT code", "by_charge": {"+1": {"nearest_atoms_Å": {"As": [2.56, 2.57, 2.58], "Al": [2.64], "In": [2.71, 2.73]}, "largest_move_of_a_host_atom_Å": 0.21, "the_cell's_moment_μB": 0, "highest_filled_orbital": {"eV": -0.42, "percent_on_the_guest": 7}, "lowest_empty_orbital": {"eV": 2.09, "percent_on_the_guest": 12}}}}, "DD-RSH-CAM": {"moments_and_shares": "Hirshfeld's and Voronoi's, in our DFT code", "by_charge": {"+1": {"nearest_atoms_Å": {"As": [2.57, 2.57, 2.58], "Al": [2.64], "In": [2.72, 2.73]}, "largest_move_of_a_host_atom_Å": 0.21, "the_cell's_moment_μB": 0, "highest_filled_orbital": {"eV": -0.45, "percent_on_the_guest": 5}, "lowest_empty_orbital": {"eV": 2.16, "percent_on_the_guest": 11}}}}}, "structure": {"host": {"relaxed_in": "r²SCAN+rVV10", "relaxed_by": "our DFT code", "cell": {"a": 5.973}, "sites": [["In", "3c", 0, 0.5, 0.5], ["Al", "1a", 0, 0, 0], ["As", "4e", 0.2392, 0.2392, 0.2392]], "starting_structure": "an ordered model of a disordered alloy, made by putting other elements into a structure from the Materials Project or the Crystallography Open Database and relaxing it with the learned potential PET-OMat"}, "defect_in_r²SCAN+rVV10": {"supercell_vectors_Å": [[-5.973, -5.973, 5.973], [-5.973, 5.973, 5.973], [-5.973, 0.0, -11.945]], "the_16_nearest_atoms_from_the_guest_by_charge_Å": {"+1": [["As", 1.03, 0.82, -2.2], ["As", 1.01, -2.21, 0.84], ["As", -2.29, 0.81, 0.86], ["Al", 2.47, -0.67, -0.65], ["In", -0.69, 2.53, -0.7], ["In", -0.65, -0.71, 2.55], ["As", -2.14, -2.05, -2.04], ["Al", -3.63, -0.62, -0.65], ["In", -0.61, -0.64, -3.64], ["In", -0.62, -3.66, -0.64], ["As", 3.8, 0.77, 0.83], ["In", 2.34, 2.33, 2.34], ["As", 0.93, 3.92, 0.81], ["As", 0.96, 0.79, 3.95], ["As", 3.89, -2.07, -2.05], ["In", -3.63, 2.45, 2.44]]}}}, "notes": {"on all the methods": ["Charges from +3 to −1 were calculated, in a supercell of 48 atoms whose images lie 10.3 Å apart. There, at one mean-value k-point, away from Γ, VASP relaxed 130 defect structures with PBEsol, and then, with r²SCAN+rVV10, the best at each charge that the defect held. A relaxation stops, often at its first step in the second functional, once it is predicted to gain under 4 meV more in the first or 8 meV in the second (16 after its first step), and that gain is counted. One that runs out of steps may have up to 50 meV left. The size correction (after Kumagai and Oba) uses a static permittivity of 13.6. Of the structures in PBEsol, 96 began from random places, at charges of +2, +1, 0 and −1. An earlier best structure at each such charge was also relaxed further in PBEsol, towards a tolerance of 0.2 meV. Where PBEsol left other forms near the best there, the lowest few were relaxed in r²SCAN+rVV10 too. Last, six in PBEsol began from the best structure of a nearby charge. That stage found no clearly lower state that is counted.", "At a charge of +1, it has 3 As at 2.57 Å, 1 Al at 2.64 Å and 2 In at 2.72 Å.", "Only its likeliest places and some random ones were calculated, so a lower one may have been missed.", "A guest that takes a host atom's site, and leaves that atom between the others, can count as this defect too, but the search often misses such forms. The values aren't compared with those of the two as separate defects, which may cost less.", "Only the nearest neighbours are listed, so longer bonds may be left out.", "Every value leaves out spin–orbit coupling, which in r²SCAN+rVV10 narrows the host's gap by 0.10 eV (14%). It is strong in the 5d shell of Au, so any level or spin that involves that shell is less sure.", "The host was relaxed with its symmetry kept. On a coarser k-mesh that both codes took, VASP's gap with the supercell's PAW files differs from our DFT code's in HSE06 by −0.013 eV (−1.3%), and in DD-RSH-CAM by −0.074 eV (−6.4%). The conduction-band bottom is set by our DFT code's gap, so depths below it from VASP's cells would change by as much against VASP's own.", "DD-RSH-CAM's share of exact exchange comes from the electronic permittivity in r²SCAN, and wasn't made self-consistent. Fitted to the screening in the random-phase approximation on r²SCAN's bands, its inverse range is 1.17 Å⁻¹.", "The search can still miss a lower structure. In 91 settled defects of a random sample, twelve further random starting structures at each charge that they held lowered the least energy at some Fermi level by over 0.1 eV in 11, in r²SCAN's first supercell. The median of those falls was 0.4 eV (17% of the gap), and the largest 1.9 eV. Counting unstable charges too, 27 of 424 states fell by over 0.1 eV. This record's search had one more round than was tested there, and how often that still misses a structure wasn't measured.", "To scale any error here, 0.1 eV is 9.6% of this crystal's gap in HSE06. The tests and other runs of ours that the methods' notes cite mostly used earlier builds of the programs."], "on r²SCAN+rVV10": ["Aligned by the mean electrostatic potential, HSE06's valence-band top lies 0.17 eV below r²SCAN+rVV10's, and its conduction-band bottom 0.13 eV above r²SCAN+rVV10's, whose gap is 0.74 eV with the supercell's settings. Unless it is said below, a deep level stays put while those edges move, so its depth changes by that edge's shift.", "With r²SCAN+rVV10, VASP also relaxed the states that are stable or nearly so in a larger supercell, of 96 atoms whose images lie 14.6 Å apart, and corrected them likewise. That changed their energies by +0.01 eV at +1 and −0.06 eV at 0. In that cell they and the perfect crystal were last relaxed with four k-points in place of one, which by itself changed their energies by up to 0.01 eV. The results include those changes, while the structures are the first cell's. Any other charge takes the change of the nearest one that was repeated. Counting from the valence-band top, the first cell alone gave (+1/0) shallow, under 0.01 eV from the conduction-band bottom by a hydrogen-like model.", "The level (+1/0) is shallow: no deeper state of its electron was found by a search that began in PBEsol, and a hydrogen-like model with a calculated band mass of 0.076 free-electron masses binds it by under 0.01 eV. No negative state was found to be stable in the gap (though the crossing (+1/−1) lies only 0.20 eV inside the conduction band).", "At a charge of −1 it or the atoms near it can rearrange, but the best such structure that was found misses being stable by 0.41 eV where it comes nearest: it has 6 In at 2.86 to 2.96 Å and 4 As at 2.93 to 2.98 Å.", "Where Au has a partly filled d or f shell, its levels are less sure, since r²SCAN misplaces such a shell.", "With the Fermi level at the valence-band top, the formation energy is 2.48 eV at a charge of +3. By these runs that charge is never stable, and in a larger cell the defect may not keep it.", "The chemical potentials rest on energies at 0 K in r²SCAN+rVV10, by our DFT code, of the elements, the host and any competing phases, each relaxed within its symmetry and searched for lower magnetic states in small cells. Those phases were picked from lists of known and predicted crystals by earlier calculations and learned potentials' estimates, so one may have been missed. Unmeasured cells that seem to be only the host with a little of the guest weren't counted."], "on HSE06": ["Our DFT code then relaxed the perfect cell and five of the defect's structures in HSE06, on the same lattice but without dispersion forces. The perfect cell's atoms hardly moved. The valence-band top and the gap of 1.04 eV are HSE06's by our DFT code for the crystal's own cell, whose atoms were relaxed likewise, but on a k-mesh and with its symmetry kept. That hardly changed the gap.", "At each structure's end our DFT code searched for a lower electronic state, with the net spin free. The atoms were held in that search, so it can miss a state that is lower only once they have moved. For the states that count it found none more than 0.03 eV lower.", "With r²SCAN+rVV10, VASP also relaxed the states that are stable or nearly so in a larger supercell, of 96 atoms whose images lie 14.6 Å apart, and corrected them likewise. That changed their energies by +0.01 eV at +1 and −0.06 eV at 0. In that cell they and the perfect crystal were last relaxed with four k-points in place of one, which by itself changed their energies by up to 0.01 eV. HSE06 wasn't run in that cell, and its energies at those charges are given the same changes. Any other charge takes the change of the nearest one that was repeated.", "As the Fermi level rises through the gap, the defect's charge goes from +1 to 0. (+1/0) is shallow: no deeper state of its electron was found, and a hydrogen-like model with a calculated band mass of 0.076 free-electron masses binds it by under 0.01 eV. No negative state was found to be stable in the gap (though the crossing (+1/−1) lies only 0.34 eV inside the conduction band).", "Counting from the valence-band top, the study from r²SCAN+rVV10's energies, in the same gap, has (+1/0) shallow, under 0.01 eV from the conduction-band bottom by a hydrogen-like model.", "At a charge of −1 it can rearrange, but the best such structure that was found misses being stable by 0.69 eV where it comes nearest: it has 6 In at 2.87 to 2.97 Å and 4 As at 2.92 to 2.96 Å.", "The defect's own relaxation in HSE06 gained 0.02 eV at +3, 0.03 eV at +2, 0.01 eV at +1, 0.01 eV at 0 and 0.01 eV at −1.", "Where Au has a partly filled d or f shell, its levels are less sure, since its starting structures and spins come from semilocal functionals, and a hybrid too can misplace such a shell.", "A shallow level's depth isn't the hybrid's own, since the model takes the mass and permittivity that the study in r²SCAN used."], "on DD-RSH-CAM": ["Our DFT code then relaxed the perfect cell and five of the defect's structures in DD-RSH-CAM, on the same lattice but without dispersion forces. The perfect cell's atoms hardly moved. The valence-band top and the gap of 1.15 eV are DD-RSH-CAM's by our DFT code for the crystal's own cell, whose atoms were relaxed likewise, but on a k-mesh and with its symmetry kept. That hardly changed the gap. DD-RSH-CAM's share of exact exchange falls from 100% at short range to 9% at long range, which is the inverse of the crystal's electronic permittivity, and is half way between at 0.4 Å.", "At each structure's end our DFT code searched for a lower electronic state, with the net spin free. The atoms were held in that search, so it can miss a state that is lower only once they have moved. For the states that count it found none more than 0.03 eV lower.", "With r²SCAN+rVV10, VASP also relaxed the states that are stable or nearly so in a larger supercell, of 96 atoms whose images lie 14.6 Å apart, and corrected them likewise. That changed their energies by +0.01 eV at +1 and −0.06 eV at 0. In that cell they and the perfect crystal were last relaxed with four k-points in place of one, which by itself changed their energies by up to 0.01 eV. DD-RSH-CAM wasn't run in that cell, and its energies at those charges are given the same changes. Any other charge takes the change of the nearest one that was repeated.", "As the Fermi level rises through the gap, the defect's charge goes from +1 to 0. (+1/0) is shallow: no deeper state of its electron was found, and a hydrogen-like model with a calculated band mass of 0.076 free-electron masses binds it by under 0.01 eV. No negative state was found to be stable in the gap (though the crossing (+1/−1) lies only 0.23 eV inside the conduction band).", "Counting from the valence-band top, the study from r²SCAN+rVV10's energies, in HSE06's gap of 1.0 eV, has (+1/0) shallow, under 0.01 eV from the conduction-band bottom by a hydrogen-like model.", "At a charge of −1 it can rearrange, but the best such structure that was found misses being stable by 0.46 eV where it comes nearest: it has 6 In at 2.87 to 2.97 Å and 4 As at 2.92 to 2.96 Å.", "The defect's own relaxation in DD-RSH-CAM gained 0.01 eV at +3, 0.01 eV at +2, 0.01 eV at +1, 0.01 eV at 0 and 0.01 eV at −1.", "Where Au has a partly filled d or f shell, its levels are less sure, since its starting structures and spins come from semilocal functionals, and a hybrid too can misplace such a shell.", "A shallow level's depth isn't the hybrid's own, since the model takes the mass and permittivity that the study in r²SCAN used."]}, "run_times": ["HSE06 single point, with a search for lower states, in our DFT code (48 atoms): 197 s on 8 vCPUs (AMD EPYC).", "HSE06 relaxation, with a search for lower states, in our DFT code, 6 runs (48 to 49 atoms): 168 to 1,192 s each on 8 vCPUs (AMD EPYC, Intel Xeon).", "HSE06 band edges of the host in our DFT code, 2 runs (8 atoms): 11 to 29 s each on 16 vCPUs (AMD EPYC, Intel Xeon).", "HSE06 relaxation of the host's own cell in our DFT code (8 atoms): 22 s on 8 vCPUs (Intel Xeon).", "DD-RSH-CAM single point, with a search for lower states, in our DFT code (48 atoms): 288 s on 8 vCPUs (Intel Xeon).", "DD-RSH-CAM relaxation, with a search for lower states, in our DFT code, 6 runs (48 to 49 atoms): 293 to 1,335 s each on 8 vCPUs (AMD EPYC, Intel Xeon).", "DD-RSH-CAM band edges of the host in our DFT code, 2 runs (8 atoms): 16 to 19 s each on 16 vCPUs (AMD EPYC, Intel Xeon).", "DD-RSH-CAM relaxation of the host's own cell in our DFT code (8 atoms): 57 s on 8 vCPUs (Intel Xeon).", "HSE06 single point of a reference in our DFT code (1 atoms): 9 s on 8 vCPUs (AMD EPYC).", "r²SCAN+rVV10 single point, with a search for lower states, in our DFT code, 2 runs (48 to 49 atoms): 49 to 82 s each on 8 vCPUs (AMD EPYC, Intel Xeon).", "r²SCAN+rVV10 single point of a reference in our DFT code (1 atoms): 5 s on 8 vCPUs (AMD EPYC)."]}